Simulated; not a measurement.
{"formula": "BaLaCuTe2Se", "space_group": "Cmcm", "property": "infrared spectrum", "method": {"name": "r²SCAN+rVV10, from the harmonic vibrations at Γ and the Born charges, with the response to a field in r²SCAN", "program": "dft", "known_error": "In our tests of r²SCAN on 200 measured infrared and Raman lines of 41 crystals, half of the frequencies were within 1.6% and nine in ten within 7%, soft ones worst, but no intensity was compared with a measurement."}, "notes": ["By symmetry, the optical modes are 5Ag + 4B1g + B2g + 5B3g, seen in Raman spectra alone; 6B1u + 6B2u + 4B3u, seen in infrared spectra alone; and 2Au, seen in neither.", "Only a few kinds of bond are examined in naming a mode's motion, so it may also stretch others.", "The lines are at their harmonic, transverse frequencies. Stability away from Γ wasn't calculated. Intensities are areas, averaged over directions and for a mole of the formula as it's written. A relative one has the largest as 100, and is null where symmetry forbids the line. Brackets give the direction of the field that is absorbed. Only the main shares of the kinetic energy are given.", "The values leave out spin–orbit coupling.", "The remaining notes are on the crystal's structure and ground state.", "r²SCAN+rVV10 puts Cu's and Ag's filled d levels too high, so such a compound's gap is typically 0.6 to 1.1 eV too narrow, and can close.", "With spin–orbit coupling a gap in r²SCAN+rVV10 is usually too narrow, so it needn't be nearer the real one than the gap without."], "values": {"infrared_active_lines": 16, "strongest_line_cm-1": 123, "its_intensity_km_per_mol": 327, "total_intensity_km_per_mol": 1059, "highest_polar_longitudinal_frequency_cm-1": 205, "lines": [{"frequency_cm-1": 39, "symmetry": "B3u (∥ a)", "relative_intensity": 1, "raman_active": false, "kinetic_energy": "Cu 89%", "motion": "stretches Cu–Se"}, {"frequency_cm-1": 39, "symmetry": "B1g", "relative_intensity": null, "raman_active": true, "kinetic_energy": "Cu 99%", "motion": "stretches Cu–Se"}, {"frequency_cm-1": 48, "symmetry": "B1u (∥ c)", "relative_intensity": 0, "raman_active": false, "kinetic_energy": "Te 40%, La 33%, Ba 16%"}, {"frequency_cm-1": 50, "symmetry": "Au", "relative_intensity": null, "raman_active": false, "kinetic_energy": "Te 57%, La 43%"}, {"frequency_cm-1": 60, "symmetry": "B1g", "relative_intensity": null, "raman_active": true, "kinetic_energy": "Ba 68%, Se 17%"}, {"frequency_cm-1": 62, "symmetry": "Ag", "relative_intensity": null, "raman_active": true, "kinetic_energy": "Ba 33%, Cu 29%, Te 22%"}, {"frequency_cm-1": 65, "symmetry": "B3g", "relative_intensity": null, "raman_active": true, "kinetic_energy": "Te 47%, Ba 43%"}, {"frequency_cm-1": 72, "symmetry": "B2u (∥ b)", "relative_intensity": 9, "raman_active": false, "kinetic_energy": "Te 47%, Cu 31%"}, {"frequency_cm-1": 74, "symmetry": "B3g", "relative_intensity": null, "raman_active": true, "kinetic_energy": "Ba 41%, Te 32%, Cu 27%"}, {"frequency_cm-1": 75, "symmetry": "B1u (∥ c)", "relative_intensity": 6, "raman_active": false, "kinetic_energy": "La 40%, Te 36%"}, {"frequency_cm-1": 79, "symmetry": "Ag", "relative_intensity": null, "raman_active": true, "kinetic_energy": "Ba 53%, Te 32%, Cu 16%"}, {"frequency_cm-1": 80, "symmetry": "B3u (∥ a)", "relative_intensity": 0, "raman_active": false, "kinetic_energy": "Ba 59%, La 25%"}, {"frequency_cm-1": 83, "symmetry": "B1u (∥ c)", "relative_intensity": 17, "raman_active": false, "kinetic_energy": "Ba 61%, Te 20%"}, {"frequency_cm-1": 92, "symmetry": "B2u (∥ b)", "relative_intensity": 17, "raman_active": false, "kinetic_energy": "Ba 53%, Te 28%"}, {"frequency_cm-1": 99, "symmetry": "B2g", "relative_intensity": null, "raman_active": true, "kinetic_energy": "Te 100%"}, {"frequency_cm-1": 104, "symmetry": "B1g", "relative_intensity": null, "raman_active": true, "kinetic_energy": "Te 63%, Se 37%"}, {"frequency_cm-1": 108, "symmetry": "B3u (∥ a)", "relative_intensity": 9, "raman_active": false, "kinetic_energy": "Se 78%", "motion": "stretches Cu–Se"}, {"frequency_cm-1": 109, "symmetry": "B1g", "relative_intensity": null, "raman_active": true, "kinetic_energy": "Se 45%, Ba 32%, Te 23%"}, {"frequency_cm-1": 113, "symmetry": "B2u (∥ b)", "relative_intensity": 10, "raman_active": false, "kinetic_energy": "La 42%, Se 24%, Cu 20%"}, {"frequency_cm-1": 116, "symmetry": "B3g", "relative_intensity": null, "raman_active": true, "kinetic_energy": "Te 75%, Ba 15%"}, {"frequency_cm-1": 118, "symmetry": "Au", "relative_intensity": null, "raman_active": false, "kinetic_energy": "La 57%, Te 43%"}, {"frequency_cm-1": 122, "symmetry": "Ag", "relative_intensity": null, "raman_active": true, "kinetic_energy": "Te 88%"}, {"frequency_cm-1": 123, "symmetry": "B3u (∥ a)", "relative_intensity": 100, "raman_active": false, "kinetic_energy": "La 49%, Te 40%"}, {"frequency_cm-1": 132, "symmetry": "B1u (∥ c)", "relative_intensity": 31, "raman_active": false, "kinetic_energy": "Cu 40%, Te 31%, La 28%", "motion": "stretches Cu–Te"}, {"frequency_cm-1": 132, "symmetry": "B2u (∥ b)", "relative_intensity": 11, "raman_active": false, "kinetic_energy": "Se 39%, Te 38%"}, {"frequency_cm-1": 133, "symmetry": "Ag", "relative_intensity": null, "raman_active": true, "kinetic_energy": "Se 76%, Cu 20%"}, {"frequency_cm-1": 144, "symmetry": "Ag", "relative_intensity": null, "raman_active": true, "kinetic_energy": "Te 59%, Cu 33%", "motion": "stretches Cu–Te"}, {"frequency_cm-1": 148, "symmetry": "B3g", "relative_intensity": null, "raman_active": true, "kinetic_energy": "Cu 56%, Te 44%", "motion": "stretches Cu–Te"}, {"frequency_cm-1": 151, "symmetry": "B1u (∥ c)", "relative_intensity": 3, "raman_active": false, "kinetic_energy": "La 36%, Te 34%, Cu 30%", "motion": "stretches Cu–Te"}, {"frequency_cm-1": 155, "symmetry": "B2u (∥ b)", "relative_intensity": 37, "raman_active": false, "kinetic_energy": "La 53%, Te 34%"}, {"frequency_cm-1": 160, "symmetry": "B2u (∥ b)", "relative_intensity": 0, "raman_active": false, "kinetic_energy": "La 55%, Se 17%, Cu 15%"}, {"frequency_cm-1": 176, "symmetry": "B1u (∥ c)", "relative_intensity": 73, "raman_active": false, "kinetic_energy": "Se 70%, La 29%"}, {"frequency_cm-1": 183, "symmetry": "B3g", "relative_intensity": null, "raman_active": true, "kinetic_energy": "Se 96%"}]}, "structure": {"cell": {"a": 4.448, "b": 14.692, "c": 11.268}, "sites": [["Ba", "4c", 0, 0.272, 0.25], ["La", "4a", 0, 0, 0], ["Cu", "4c", 0, 0.5324, 0.25], ["Te", "8f", 0, 0.3542, 0.5698], ["Se", "4c", 0, 0.9379, 0.25]], "relaxed_in": "r²SCAN+rVV10", "starting_structure": "a calculated one from the Open Quantum Materials Database"}, "ground_state": {"method": "r²SCAN+rVV10", "program": "dft", "energy_above_hull_meV_per_atom": 7, "magnetic_order": "none"}, "notes_on_the_results": {"notes": ["The Born charges, as means over directions and each element's atoms, are 2.88 for Ba, 3.86 for La, 0.58 for Cu, −2.35 for Te and −2.62 for Se. A line's dipole needn't follow from the mean Born charges, since their principal values run from 2.53 to 4.73 for La, from −2.65 to −1.78 for Te and from −3.47 to −2.06 for Se."]}, "run_times": {"this_property": ["r²SCAN+rVV10 finite-difference Γ-point phonons with their ground state (12 atoms, 80 k-points): 1.9 min on 16 vCPUs (AMD EPYC).", "r²SCAN DFPT permittivity and Born charges with their ground state (12 atoms, 80 k-points, further k-points of its own for the field's response): 77 s on 16 vCPUs (AMD EPYC).", "Together these used 51 vCPU-minutes."]}}